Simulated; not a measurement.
{"formula": "ZnInF4", "space_group": "P1", "property": "elastic stiffness", "method": {"name": "r²SCAN, from the stresses under strains of about 1% with the atoms relaxed, at 0 K", "program": "dft", "known_error": "In our tests of r²SCAN on semiconductors and insulators without moments, the bulk modulus was typically 6% from the measured one (167 crystals), and the shear modulus 4%, mostly too high (57)."}, "notes": ["The constants are the independent ones, in Voigt's notation, with x along a and y in the plane of a and b.", "The first three moduli are a polycrystal's, as Hill's means of Reuss's and Voigt's bounds, and they give the sound speeds and the Debye temperature. The hydrostatic bulk modulus is a single crystal's, in the limit of zero pressure. The minimum conductivity is Cahill's estimate of what vibrations alone would carry in the same solid fully disordered, at high temperature, and isn't the crystal's.", "An elastically stable crystal can still have unstable vibrations.", "The remaining notes are on the crystal's structure and ground state.", "The gap of a halide in r²SCAN is typically 25 to 35% too narrow, by our tests."], "values": {"bulk_modulus_GPa": 83.4, "shear_modulus_GPa": 30.4, "young_modulus_GPa": 81.3, "poisson_ratio": 0.34, "elastically_stable": true, "elastic_constants_GPa": {"C11": 110, "C12": 83.6, "C13": 62.2, "C22": 176, "C23": 63.4, "C33": 110, "C44": 23.5, "C55": 35.2, "C66": 45.0, "C14": -0.3, "C15": -10.1, "C16": -5.4, "C24": -0.3, "C25": -12.4, "C26": 7.6, "C34": 5.2, "C35": -23.3, "C36": -1.1, "C45": -8.1, "C46": 0.4, "C56": -1.3}, "density_g_per_cm3": 5.7, "hydrostatic_bulk_modulus_GPa": 76.3, "bulk_modulus_bounds_GPa": [76.3, 90.5], "shear_modulus_bounds_GPa": [27.6, 33.2], "universal_anisotropy_index": 1.2, "bulk_over_shear_modulus": 2.75, "young_moduli_along_x_y_z_GPa": [57.2, 106, 64.2], "linear_compressibilities_along_x_y_z_per_TPa": [4.74, 1.35, 7.01], "longitudinal_sound_speed_km_per_s": 4.66, "transverse_sound_speed_km_per_s": 2.31, "mean_sound_speed_km_per_s": 2.59, "debye_temperature_K": 333, "minimum_lattice_thermal_conductivity_W_per_m_K": 0.96}, "structure": {"cell": {"a": 4.912, "b": 4.984, "c": 6.751, "alpha": 110.52, "beta": 101.36, "gamma": 95.63}, "sites": [["Zn", "1a", 0, 0, 0], ["Zn", "1a", 0.4452, 0.4657, 0.9308], ["In", "1a", 0.2564, 0.7707, 0.4523], ["In", "1a", 0.7116, 0.1981, 0.5235], ["F", "1a", 0.087, 0.0814, 0.7273], ["F", "1a", 0.2542, 0.3908, 0.1688], ["F", "1a", 0.3207, 0.4876, 0.6249], ["F", "1a", 0.3525, 0.8372, 0.0688], ["F", "1a", 0.6556, 0.1571, 0.9277], ["F", "1a", 0.8235, 0.5838, 0.8335], ["F", "1a", 0.8379, 0.5246, 0.4128], ["F", "1a", 0.9407, 0.9585, 0.2827]], "relaxed_in": "r²SCAN", "starting_structure": "a calculated one from the Alexandria database"}, "ground_state": {"method": "r²SCAN", "program": "dft", "energy_above_hull_meV_per_atom": 54, "magnetic_order": "none"}, "run_times": {"this_property": ["r²SCAN relaxation in a fixed cell for the elastic constants, 13 runs (12 atoms, 144 k-points): from 17 s (5 steps) to 25 s (6 steps) on 16 vCPUs (AMD EPYC), summing to 4.5 min."]}}